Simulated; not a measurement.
{"formula": "Li2ZnSnSe4", "space_group": "Pc", "property": "point defect", "of": {"defect": "Li on Zn's site"}, "method": {"name": "HSE06 supercell at one k-point, with the atoms held where r²SCAN left them after a search in PBEsol, and corrected for its size", "program": "VASP 6.6.1, with our DFT code for the band gap and the permittivities, and pydefect 0.10.1 for the correction", "known_error": "This sort of defect wasn't checked systematically, but donors' levels deeper than 0.1 eV were 0.3 eV from measured ones on average, and anion vacancies' 0.5 eV; it binds localised holes less deeply than our study in r²SCAN, by up to 2 eV in the widest gaps."}, "notes": ["Charges from +1 to −1 were calculated, in a supercell of 48 atoms whose images lie 9.8 Å apart. There, at one mean-value k-point, away from Γ, VASP relaxed ten defect structures with PBEsol, and then, with r²SCAN, the best at each charge that the defect held. A relaxation stops, often at its first step in the second functional, once it is predicted to gain under 4 meV more in the first or 8 meV in the second, and that gain is counted. One that runs out of steps may have up to 50 meV left. The size correction (after Kumagai and Oba) uses a static permittivity of 7.5 to 8.3 by axis.", "This Li has no valence electron left to give once the defect's charge is −1, so at +1 the further holes are on the host's atoms. Only the nearest neighbours are listed, so longer bonds may be left out.", "The remaining notes are on the crystal's structure and ground state.", "The gap in r²SCAN is typically 20 to 30% too narrow, by our tests."], "caution": "Some of these results are doubtful; see the notes after them.", "values": {"host_band_gap_eV": 2.57, "stable_charges": [1, -1], "transition_levels": [{"charges": "+1/-1", "above_valence_band_eV": 0.56, "below_conduction_band_eV": 2.02}]}, "structure": {"cell": {"a": 6.732, "b": 7.068, "c": 10.738, "beta": 128.78}, "sites": [["Li", "2a", 0, 0.1598, 0], ["Li", "2a", 0.2534, 0.335, 0.755], ["Zn", "2a", 0.7475, 0.3249, 0.2509], ["Sn", "2a", 0.4995, 0.1729, 0.5028], ["Se", "2a", 0.1166, 0.1822, 0.4982], ["Se", "2a", 0.382, 0.3277, 0.2515], ["Se", "2a", 0.6275, 0.1673, 0.0086], ["Se", "2a", 0.8689, 0.3455, 0.7507]], "relaxed_in": "r²SCAN", "starting_structure": "a measured one from the Crystallography Open Database"}, "ground_state": {"method": "r²SCAN", "program": "our DFT code", "energy_above_hull_meV_per_atom": 0, "magnetic_order": "none"}, "notes_on_the_results": {"notes": ["VASP then ran HSE06 on four of the defect's structures and on the perfect cell, with the atoms held. Those are the states that were stable in r²SCAN or might become so, and the hybrid hasn't tested any other charge. The valence-band top is the perfect cell's highest level, moved by r²SCAN's step from its k-point to the true top, and the gap of 2.6 eV is HSE06's by our DFT code. These values leave out spin–orbit coupling, which narrows the ground state's gap by 0.10 eV.", "As the Fermi level rises through the gap, the defect's charge goes from +1 to −1. (+1/−1) lies 0.56 eV above the valence-band top and 2.02 eV below the conduction-band bottom. It takes more than one electron at once (negative U), and there the charge 0 lies 0.30 eV higher.", "Counting from the valence-band top, the study from r²SCAN's energies, in the same gap, has (+1/0) unsettled at 0.33 eV; (0/−1) at 0.53 eV. That study's energy at a charge of 0 isn't plain r²SCAN's, whose self-interaction tends to spread a carrier. The trapped hole's energy is taken from its orbital, as calculated in the same structure without that carrier.", "At a charge of −1, it has 4 Se at 2.50 to 2.54 Å, where Zn had 4 Se at 2.46 Å. At a charge of +1, it has 4 Se at 2.41 to 2.62 Å, where Zn had 4 Se at 2.46 Å, and lies 0.7 Å off the site, and 2 Se atoms have moved 0.9 Å off their sites, and two Se have formed a bond of 2.39 Å.", "With self-interaction taken out, the study in r²SCAN traps a hole 0.53 eV from the valence-band top, at a charge of 0. Methods can differ by half an eV or more on such a carrier, even on one structure.", "HSE06 often makes so wide a gap too narrow, by a few tenths of an eV or, in the widest, by over 2 eV, so levels may lie further from one edge or both than is given, and one just inside the true gap may be missed."]}, "run_times": {"this_property": ["Our DFT code, r²SCAN single point (16 atoms, 36 k-points): 26 s on 4 vCPUs (Intel Xeon).", "Our DFT code, HSE06 single point with band energies (16 atoms, 36 k-points, bands at 3 k-points): 4.6 min on 16 vCPUs (Intel Xeon).", "Our DFT code, r²SCAN single point with band energies (16 atoms, 54 k-points, bands at 4 k-points): 28 s on 4 vCPUs (Intel Xeon).", "Our DFT code, r²SCAN DFPT Γ-point phonons, permittivity and Born charges with their ground state (16 atoms, 36 k-points, further k-points of its own for the field's response): 2.0 min on 16 vCPUs (AMD EPYC).", "pydefect, finite-size charge corrections, 18 runs: 2 to 3 s each on 4 vCPUs, summing to 41 s.", "Its runs, timed or not, include those on the perfect crystal, and the semilocal search for the defect's structures."]}}